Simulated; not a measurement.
{"formula": "Zr2NiAs", "space_group": "P2_1/m", "property": "electron–phonon coupling and superconductivity", "method": {"name": "Harmonic phonons and their coupling to the electrons by linear response in r²SCAN, without spin–orbit coupling, and then the isotropic Eliashberg equations, with an assumed μ* of 0.13, the conventional value (arXiv:cond-mat/9604124), which we take at the phonons' root mean square energy", "program": "dft", "known_error": "In our tests on 39 superconductors it gave 0.3 to 5.5 times the measured transition temperature, and typically 1.3 times, on 20 its λ was typically 1.5 times the value inferred from experiment, and a few metals that hardly superconduct, or don't, got transitions of up to 12 K."}, "notes": ["The mesh of phonons stands for a supercell 13 Å wide. The electrons' smearing of 0.4 eV, with which the phonons were calculated, can hide a weak charge-density wave. For the sums over the Fermi surface, the phonons and their coupling were interpolated onto a much denser mesh.", "In our test, V and two compounds of Ni got three to five times their measured transitions, and other crystals that are rich in V, Cr or Ni may too.", "A transition temperature of zero means that none was found down to 0.1 K.", "Our own script gets the gap at 0 K, which is Δ and not 2Δ, from the isotropic transition by Mitrović's fit, the coherence length from that gap, and the penetration depth from λ and the plasma energy, as means over directions for a crystal without defects."], "caution": "Some of these results are doubtful; see the notes after them.", "values": {"electron_phonon_coupling_lambda": 0.35, "lambda_by_the_element_that_moves": {"Zr": 0.2, "Ni": 0.09, "As": 0.07}, "three_lowest_branches_share_of_lambda_percent": 18, "most_strongly_coupled_share_of_the_zone_that_gives_half_of_lambda_percent": 42, "superconducting_temperature_K": 0.11, "superconducting_temperature_at_other_mu_star_K": {"0.10": 0.35, "0.16": 0}, "superconducting_temperature_anisotropic_K": 0.12, "superconducting_temperature_by_mcmillans_formula_K": 0.12, "superconducting_temperature_by_allen_and_dynes_formula_K": 0.12, "superconducting_gap_meV": 0.017, "london_penetration_depth_nm": 78, "coherence_length_nm": 3000, "sommerfeld_coefficient_with_phonon_enhancement_mJ_per_K2_per_mol_of_formula_units": 7.4, "states_of_both_spins_at_fermi_level_per_eV_per_atom": 0.58, "plasma_energy_eV": 2.9, "root_mean_square_fermi_speed_1e6_m_per_s": 0.32, "coupling_weighted_logarithmic_mean_phonon_energy_meV": 18, "coupling_weighted_root_mean_square_phonon_energy_meV": 19, "lambda_times_mean_square_phonon_energy_meV2": 130, "phonon_energy_below_which_half_of_lambda_lies_meV": 18, "highest_phonon_energy_meV": 32}, "structure": {"cell": {"a": 5.331, "b": 3.71, "c": 7.593, "beta": 110.01}, "sites": [["Zr", "2e", 0.2073, 0.25, 0.4206], ["Zr", "2e", 0.7274, 0.25, 0.9343], ["Ni", "2e", 0.1394, 0.25, 0.7968], ["As", "2e", 0.638, 0.25, 0.2904]], "relaxed_in": "r²SCAN", "starting_structure": "a calculated one, made by putting other elements into a structure from the Materials Project or the Crystallography Open Database and relaxing it with the learned potential PET-OMat"}, "ground_state": {"method": "r²SCAN", "program": "dft", "energy_above_hull_meV_per_atom": 0, "magnetic_order": "none"}, "notes_on_the_results": {"notes": ["The density of states is averaged over much less than 0.1 eV, and a mean over that range differs from it.", "The anisotropic transition temperature is from equations that let the gap vary over the Fermi surface, and follow the density of states away from the Fermi level. At a quarter of that temperature, the middle 90% of the states at the Fermi level have gaps of 0.013 to 0.021 meV, a spread of 48% of their mean. With a transition under 1 K, that spread is unsure, and isn't among the values.", "With an eighth of the points on the mesh for the Fermi surface, λ comes out within 1%, and the transition within 0.1 K. The full mesh's density of states is within 3% of the converged one. The phonons' own mesh wasn't refined. At q = (0, 0, 0.5), q = (0, 0.5, 0.5), q = (0.5, 0, 0), q = (0.5, 0, −0.5), q = (0.5, 0.5, 0) and q = (0.5, 0.5, −0.5) in the reciprocal axes of the cell that is given, where a distortion would double the primitive cell, the phonons are merely interpolated, so an instability there could be missed."]}, "run_times": {"this_property": ["r²SCAN single point, 2 runs (8 atoms): 10 s (72 k-points) and 35 s (630 k-points) on 4 vCPUs (Intel Xeon).", "r²SCAN relaxation (8 atoms, 270 k-points, 2 steps): 14 s on 4 vCPUs (AMD EPYC 9R45).", "r²SCAN DFPT electron–phonon coupling with its ground state, Boltzmann resistivity and Eliashberg equations (8 atoms, 324 k-points, 12-point q-mesh, 6,144-point fine k- and q-mesh): 91 min on 60 vCPUs (Intel Xeon).", "Together these used 91 vCPU-hours."]}}